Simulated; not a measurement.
{"formula": "FeNb2O6", "space_group": "Pbcn", "property": "magnetic ground state among collinear orders", "method": {"name": "r²SCAN+U (U = 2.5 eV on Fe)", "program": "dft", "known_error": "On oxides and halides with a U in our tests, it told rightly whether a magnet has a net moment or is an antiferromagnet in 158 of 184, missed measured ordered moments by 0.3 μB on average, and gave an order to 10 of 11 that really have none. Its competing phases and elements may have used one too. Put on one zero, their energies agreed within 0.13 meV per atom in nine of ten, but about one magnetic run in fifty ended in another state."}, "notes": ["The moments are spins alone, and a site's is that within a sphere whose radius is about 0.4 of its atom's shortest bond.", "A label such as O1 counts that element's sites, in the structure's order.", "In our tests on oxides, the gap in r²SCAN with a U missed measured ones by 0.5 eV on average, and was about as often too wide as too narrow."], "caution": "Some of these results are doubtful; see the notes after them.", "values": {"magnetic_order": "antiferromagnetic", "kind_of_order_is_decided_in_this_method": false, "net_moment_μB_per_formula_unit": 0.0, "site_moments_μB": {"Fe": [3.48, -3.48], "O1": [0.03, -0.03]}, "list_of_orders": [{"order": "the ground state's order (spins opposed in none of the Fe–Fe pairs at 3.18 Å, none at 4.59 Å, none at 5.77 Å and all at 7.63 Å)", "energy_meV_per_magnetic_atom": -0.2}, {"order": "spins opposed in none of the Fe–Fe pairs at 3.18 Å, all at 4.59 Å, all at 5.77 Å and half at 7.63 Å", "energy_meV_per_magnetic_atom": -0.1}, {"order": "spins opposed in none of the Fe–Fe pairs at 3.18 Å, none at 4.59 Å, none at 5.77 Å and half at 7.63 Å", "energy_meV_per_magnetic_atom": -0.1}, {"order": "parallel spins", "energy_meV_per_magnetic_atom": 0}, {"order": "spins opposed in all of the Fe–Fe pairs at 3.18 Å, all at 4.59 Å, none at 5.77 Å and none at 7.63 Å", "energy_meV_per_magnetic_atom": 1.2}]}, "structure": {"cell": {"a": 14.284, "b": 5.765, "c": 5.051}, "sites": [["Fe", "4c", 0, 0.168, 0.25], ["Nb", "8d", 0.1607, 0.3171, 0.7453], ["O", "8d", 0.0807, 0.1155, 0.8985], ["O", "8d", 0.0966, 0.3987, 0.4234], ["O", "8d", 0.2444, 0.3736, 0.0724]], "relaxed_in": "r²SCAN+U (U = 2.5 eV on Fe)", "starting_structure": "a measured one from the Crystallography Open Database"}, "ground_state": {"method": "r²SCAN+U", "program": "dft", "energy_above_hull_meV_per_atom": 0}, "notes_on_the_results": {"notes": ["By their coarse meshes of k-points, the list's energies can be several meV off.", "The magnetic order is undecided, since the lowest states are too close to rank with confidence. One of them has a net moment of 4.0 μB per formula unit, and the values are for another. Spins are parallel out to 5.77 Å, and opposed in all of the Fe–Fe pairs at 7.63 Å and in none at 7.66 Å. The spins form alternating (100) layers, 7.1 Å apart.", "This is the lowest state found from 12 collinear starts. The list's distances and energies, per Fe, are from rougher runs with fewer k-points, on the structure relaxed from parallel spins. With the full k-points, and relaxed only where that promised a gain, this state lies 0.2 meV per Fe below parallel spins. Relaxing this order promised next to no gain, so its structure is the one to which the parallel start relaxed. The gap depends on the order: in r²SCAN+U and on the same k-points, another state, with a net moment of 4.0 μB per formula unit, has a gap that is 0.11 eV narrower. In the rougher runs, an opposed order at +1.4 meV per Fe has a gap in r²SCAN+U that is 0.17 eV wider than parallel spins'. The list leaves out further states, from +0.1 up.", "The electrons with a U may settle in several states, and this is the lowest that a search found in this cell."]}}